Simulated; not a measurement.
{"formula": "Sc5Co2Ag", "space_group": "I4/mcm", "property": "plasma frequency and Fermi velocity", "method": {"name": "r²SCAN", "program": "The DFT code and BoltzTraP2 26.3.1", "known_error": "In our tests on 28 metals, its plasma frequencies missed the measured ones by 13% in the median and were mostly too high, most of all in the magnets Fe and FeSn, at 1.7 and 2.6 times the measured."}, "notes": ["BoltzTraP2 interpolated the bands from 1195 irreducible k-points. The sums over the Fermi surface are at 300 K, without spin–orbit coupling. The plasma frequency is Drude's, unscreened. All electrons are taken to have one mean free path λ, which isn't calculated. Correlations that make electrons heavier are left out.", "These are the figures of the magnetic order that is given, and can change much with that order.", "The remaining notes are on the crystal's structure and ground state.", "r²SCAN puts the magnetic metals Cr, Fe and Co too low in energy beside many of their compounds, so one that has been made can seem unstable, most of all where that element is among its competing phases.", "r²SCAN can give a metal moments that are too large, or that the real one lacks, and can choose the wrong order."], "caution": "The crystal's structure or ground state is in some doubt; see the notes after the results.", "structure": {"cell": {"a": 7.16, "c": 11.924}, "sites": [["Sc", "4c", 0, 0, 0], ["Sc", "16l", 0.1562, 0.6562, 0.1359], ["Co", "8h", 0.3617, 0.8617, 0], ["Ag", "4a", 0, 0, 0.25]], "relaxed_in": "r²SCAN", "starting_structure": "a calculated one from the Alexandria database"}, "values": {"plasma_frequency_eV": 2.04, "rms_fermi_velocity_1e5_m_per_s": 1.92, "resistivity_times_mean_free_path_1e-16_ohm_m2": 24.9, "lowest_plasma_frequency_eV": 1.87, "highest_plasma_frequency_eV": 2.12, "resistivity_times_mean_free_path_along_best_axis_1e-16_ohm_m2": 23.6, "resistivity_times_mean_free_path_along_worst_axis_1e-16_ohm_m2": 28.1, "spin_polarisation_of_current_percent": 26}, "ground_state": {"method": "r²SCAN", "program": "dft", "energy_above_hull_meV_per_atom": 59, "magnetic_order": "ferrimagnetic", "kind_of_order_is_decided_in_this_method": false}, "notes_on_the_results": {"notes": ["The plasma frequency is 2.12 eV in the ab plane and 1.87 along c, with a root mean square of 2.04.", "The resistivity times λ is 23.6 × 10⁻¹⁶ Ω m² in the ab plane and 28.1 along c, with a harmonic mean of 24.9.", "The mean plasma frequency is 1.62 eV for the majority spin and 1.24 eV for the minority spin, which add in squares. In these sums the two spins have 0.37 and 0.45 states per eV and atom, with root-mean-square velocities of 2.27 and 1.58 × 10⁵ m/s. With one relaxation time, the current's spin polarisation is 26%, in favour of the majority spin.", "The remaining notes are on the crystal's structure and ground state.", "The magnetic order is undecided, since the lowest states are too close to rank with confidence."]}, "run_times": {"this_property": ["r²SCAN single point with band energies, 11 runs (16 atoms, 300 k-points, spin-polarised): from 33 s (bands at 30 k-points) to 1.8 min (bands at 320 k-points) on 16 vCPUs (AMD EPYC), summing to 15 min.", "BoltzTraP2, band interpolation and Boltzmann transport, 5 runs (16 atoms): from 5 s (21 bands, 30 irreducible k-points) to 24 s (23 bands, 1,195 irreducible k-points) on 4 vCPUs (Intel Xeon), summing to 48 s.", "Together these used 4.0 vCPU-hours."]}}